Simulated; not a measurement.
{"formula": "C32H34N4O6", "space_group": "P-1", "property": "Bader charges", "method": {"name": "r²SCAN+rVV10, with Bader's analysis of the density", "program": "our DFT code", "known_error": "In our tests on over 100 crystals, our DFT code's and VASP's mean charges of an element differed by 0.01 e in the median, and by about 0.3 e at most, in perchlorates, where our DFT code's match a calculation with all the electrons."}, "notes": ["Sites are numbered by element in the order of the structure's list, and are given only where an element's atoms differ by 0.05 e or more.", "A Bader charge is not an oxidation state: in a salt it's usually smaller, and in an alloy it also counts how the atoms share the space.", "Our own script averages the atoms' charges, and gives any maximum of the density on a bond between two like atoms of a non-metal or metalloid to those atoms."], "caution": "The crystal's structure or ground state is in some doubt; see the notes after the results.", "values": {"mean_charges_e": {"C": 0.26, "H": 0.09, "O": -1.21, "N": -1.07}, "charges_of_unlike_sites_e": {"C1": -0.02, "C2": -0.03, "C3": -0.01, "C4": -0.04, "C5": 1.61, "C6": 0.0, "C7": -0.01, "C8": 0.44, "C9": 0.55, "C10": 0.52, "C11": 0.56, "C12": 0.69, "C13": -0.02, "C14": -0.03, "C15": 0.04, "C16": -0.02, "H1": 0.1, "H2": 0.05, "H3": 0.09, "H4": 0.05, "H5": 0.03, "H6": 0.08, "H7": 0.1, "H8": 0.09, "H9": 0.02, "H10": 0.09, "H11": 0.0, "H12": 0.09, "H13": 0.63, "H14": 0.04, "H15": -0.01, "H16": 0.01, "H17": 0.06, "O1": -1.15, "O2": -1.24, "O3": -1.24, "N1": -1.32, "N2": -0.82}, "mean_basin_volumes_Å3": {"C": 9.5, "H": 5.9, "O": 16.6, "N": 15.5}}, "structure": {"cell": {"a": 6.849, "b": 6.975, "c": 15.209, "alpha": 77.68, "beta": 82.96, "gamma": 70.93}, "sites": [["C", "2i", 0.0055, 0.1166, 0.3457], ["C", "2i", 0.026, 0.3058, 0.8506], ["C", "2i", 0.0309, 0.7053, 0.5322], ["C", "2i", 0.0289, 0.6536, 0.2377], ["C", "2i", 0.0732, 0.725, 0.983], ["C", "2i", 0.0919, 0.147, 0.418], ["C", "2i", 0.125, 0.6787, 0.0781], ["C", "2i", 0.1918, 0.1454, 0.1189], ["C", "2i", 0.1935, 0.7617, 0.6759], ["C", "2i", 0.229, 0.5929, 0.558], ["C", "2i", 0.2377, 0.5942, 0.2569], ["C", "2i", 0.3033, 0.0245, 0.4389], ["C", "2i", 0.3327, 0.6186, 0.0979], ["C", "2i", 0.3895, 0.5761, 0.1858], ["C", "2i", 0.4242, 0.0837, 0.1177], ["C", "2i", 0.4963, 0.0254, 0.2132], ["H", "2i", 0.0262, 0.3189, 0.5264], ["H", "2i", 0.0877, 0.3337, 0.7069], ["H", "2i", 0.0925, 0.0003, 0.3065], ["H", "2i", 0.1189, 0.2766, 0.1529], ["H", "2i", 0.1328, 0.0184, 0.1522], ["H", "2i", 0.187, 0.2621, 0.8652], ["H", "2i", 0.2609, 0.7783, 0.7336], ["H", "2i", 0.3262, 0.4755, 0.521], ["H", "2i", 0.3376, 1.0022, 0.7878], ["H", "2i", 0.3797, 0.8963, 0.4035], ["H", "2i", 0.4194, 0.1497, 0.2509], ["H", "2i", 0.4517, 0.606, 0.0438], ["H", "2i", 0.4393, 0.4988, 0.3495], ["H", "2i", 0.4771, 0.212, 0.0812], ["H", "2i", 0.4633, 0.8853, 0.2499], ["H", "2i", 0.4928, 0.955, 0.0818], ["H", "2i", 0.4482, 0.4697, 0.801], ["O", "2i", 0.1318, 0.2034, 0.0268], ["O", "2i", 0.2001, 0.7032, 0.9194], ["O", "2i", 0.2845, 0.5587, 0.3433], ["N", "2i", 0.3097, 0.6181, 0.6292], ["N", "2i", 0.4, 0.067, 0.4958]], "relaxed_in": "r²SCAN+rVV10", "starting_structure": "a measured one from the Crystallography Open Database"}, "ground_state": {"method": "r²SCAN+rVV10", "program": "our DFT code", "energy_above_hull_meV_per_atom": 197, "magnetic_order": "none"}, "notes_on_the_results": {"notes": ["The remaining notes are on the crystal's structure and ground state.", "Its volume ends 9% smaller than in the measured structure from which it began. The calculation leaves out thermal and zero-point expansion.", "In our tests on crystals of molecules, so narrow a gap in r²SCAN+rVV10 was typically 25 to 40% narrower than HSE06's, which may itself be too narrow."]}, "run_times": {"this_property": ["Our DFT code, r²SCAN+rVV10 single point with Bader charges (76 atoms, 60 k-points): 43 s on 16 vCPUs (AMD EPYC)."]}}